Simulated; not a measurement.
{"formula": "La4AuIn3", "space_group": "P4/mmm", "property": "magnetic ground state among collinear orders", "method": {"name": "r²SCAN", "program": "dft", "known_error": "On metals with no moment on V to Ni or in an f shell in our tests, it told rightly whether a magnet has a net moment or is an antiferromagnet in 4 of 7, gave moments to 7 of 18 that have no magnetic order, and made weak magnets' moments several times too large. Its competing phases and elements may have used any of our builds. Put on one zero, their energies agreed within 0.13 meV per atom in nine of ten, but about one magnetic run in fifty ended in another state."}, "notes": ["The moments are spins alone, and a site's is that within a sphere whose radius is about 0.4 of its atom's shortest bond.", "A label such as La1 counts that element's sites, in the structure's order.", "The values with spin–orbit coupling rest on a further run, with no atom moved and the spins started along c. All the others leave it out.", "The polarisation is averaged over about 0.1 eV."], "caution": "Some of these results are doubtful; see the notes after them.", "structure": {"cell": {"a": 3.749, "c": 17}, "sites": [["La", "2g", 0, 0, 0.1111], ["La", "2g", 0, 0, 0.3702], ["Au", "1c", 0.5, 0.5, 0], ["In", "1d", 0.5, 0.5, 0.5], ["In", "2h", 0.5, 0.5, 0.2403]], "relaxed_in": "r²SCAN", "starting_structure": "a calculated one from the Alexandria database"}, "values": {"magnetic_order": "ferromagnetic", "kind_of_order_is_decided_in_this_method": false, "net_moment_μB_per_formula_unit": 0.24, "magnetisation_T": 0.012, "site_moments_μB": {"La1": 0.09, "La2": -0.04}, "spin_polarisation_at_fermi_level_percent": 16, "with_spin_orbit": {"net_spin_moment_μB_per_formula_unit": 0.0}, "without_it_on_the_same_k_points": {"net_spin_moment_μB_per_formula_unit": 0.15}, "list_of_orders": [{"order": "parallel spins", "energy_meV_per_magnetic_atom": -1.8}, {"order": "no moments", "energy_meV_per_magnetic_atom": 0}]}, "ground_state": {"method": "r²SCAN", "program": "dft", "energy_above_hull_meV_per_atom": 37}, "notes_on_the_results": {"notes": ["By their coarse meshes of k-points, the list's energies can be several meV off.", "The magnetic order is undecided, since the lowest states are too close to rank with confidence. The values are for one of them. DFT often gives a metal weak moments that the real one lacks, so this one's may not be real.", "No state is clearly lower than this one, of those found from eight collinear starts. The list's distances and energies, per magnetic atom, are from rougher runs with fewer k-points, on the structure relaxed from parallel spins. With the two compared states relaxed and with the full k-points, the best other state lies 0.9 meV per magnetic atom higher. One rougher run, whose opposed spins are slight within the atomic spheres, ended 0.2 meV per magnetic atom above parallel spins, and isn't counted among the other states. The atoms that count as magnetic here are half of the La.", "The moments vanish in a run with spin–orbit coupling, so the magnetic order that is given may exist only without it."]}}